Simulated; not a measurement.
{"formula": "La4CuAg", "space_group": "P4/mmm", "property": "plasma frequency and Fermi velocity", "method": {"name": "r²SCAN", "program": "The DFT code and BoltzTraP2 26.3.1", "known_error": "In our tests on 28 metals, its plasma frequencies missed the measured ones by 13% in the median and were mostly too high, most of all in the magnets Fe and FeSn, at 1.7 and 2.6 times the measured."}, "notes": ["BoltzTraP2 interpolated the bands from 128 irreducible k-points. The sums over the Fermi surface are at 300 K, without spin–orbit coupling. The plasma frequency is Drude's, unscreened. All electrons are taken to have one mean free path λ, which isn't calculated. Correlations that make electrons heavier are left out.", "These are the figures of the magnetic order that is given, and can change much with that order.", "The remaining notes are on the crystal's structure and ground state.", "r²SCAN can give a metal moments that are too large, or that the real one lacks, and can choose the wrong order."], "structure": {"cell": {"a": 3.764, "c": 12.813}, "sites": [["La", "2g", 0, 0, 0.3504], ["La", "2h", 0.5, 0.5, 0.1337], ["Cu", "1a", 0, 0, 0], ["Ag", "1d", 0.5, 0.5, 0.5]], "relaxed_in": "r²SCAN", "starting_structure": "a calculated one from the Alexandria database"}, "values": {"plasma_frequency_eV": 3.74, "rms_fermi_velocity_1e5_m_per_s": 4.01, "resistivity_times_mean_free_path_1e-16_ohm_m2": 15.7, "lowest_plasma_frequency_eV": 2.9, "highest_plasma_frequency_eV": 4.09, "resistivity_times_mean_free_path_along_best_axis_1e-16_ohm_m2": 12.5, "resistivity_times_mean_free_path_along_worst_axis_1e-16_ohm_m2": 32.4, "spin_polarisation_of_current_percent": -9}, "ground_state": {"method": "r²SCAN", "program": "dft", "energy_above_hull_meV_per_atom": 21, "magnetic_order": "ferromagnetic"}, "notes_on_the_results": {"notes": ["The plasma frequency is 4.09 eV in the ab plane and 2.90 along c, with a root mean square of 3.74.", "The resistivity times λ is 12.5 × 10⁻¹⁶ Ω m² in the ab plane and 32.4 along c, with a harmonic mean of 15.7.", "The mean plasma frequency is 2.52 eV for the majority spin and 2.76 eV for the minority spin, which add in squares. In these sums the two spins have 0.44 and 0.57 states per eV and atom, with root-mean-square velocities of 4.10 and 3.94 × 10⁵ m/s. With one relaxation time, the current's spin polarisation is 9%, in favour of the minority spin."]}, "run_times": {"this_property": ["r²SCAN single point with band energies, 3 runs (6 atoms, 512 k-points, spin-polarised): from 18 s (bands at 128 k-points) to 30 s (bands at 320 k-points) on 16 vCPUs (AMD EPYC), summing to 68 s.", "BoltzTraP2, band interpolation and Boltzmann transport, 2 runs (6 atoms, 12 bands): 5 s (56 irreducible k-points) and 5 s (128 irreducible k-points) on 4 vCPUs (AMD EPYC).", "Together these used 19 vCPU-minutes."]}}